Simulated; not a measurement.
{"formula": "YAgZn4", "space_group": "F-43m", "property": "plasma frequency and Fermi velocity", "method": {"name": "r²SCAN", "program": "The DFT code and BoltzTraP2 26.3.1", "known_error": "In our tests on 28 metals, its plasma frequencies missed the measured ones by 13% in the median and were mostly too high, most of all in the magnets Fe and FeSn, at 1.7 and 2.6 times the measured."}, "notes": ["BoltzTraP2 interpolated the bands from 455 irreducible k-points. The sums over the Fermi surface are at 300 K, without spin–orbit coupling. The plasma frequency is Drude's, unscreened. All electrons are taken to have one mean free path λ, which isn't calculated. Correlations that make electrons heavier are left out."], "values": {"plasma_frequency_eV": 5.4, "rms_fermi_velocity_1e5_m_per_s": 6.33, "resistivity_times_mean_free_path_1e-16_ohm_m2": 11.3}, "structure": {"cell": {"a": 7.431}, "sites": [["Y", "4a", 0, 0, 0], ["Ag", "4c", 0.25, 0.25, 0.25], ["Zn", "16e", 0.6252, 0.6252, 0.6252]], "relaxed_in": "r²SCAN", "starting_structure": "a calculated one from the Alexandria database"}, "ground_state": {"method": "r²SCAN", "program": "dft", "energy_above_hull_meV_per_atom": 112, "magnetic_order": "none"}, "notes_on_the_results": {"notes": ["On their own k-mesh, these sums have 0.48 states per eV and atom at the Fermi level."]}, "run_times": {"this_property": ["r²SCAN single point with band energies, 6 runs (6 atoms, 432 k-points): from 10 s (bands at 35 k-points) to 53 s (bands at 320 k-points) on 4 vCPUs (Intel Xeon), summing to 2.5 min.", "r²SCAN single point with band energies (6 atoms, 432 k-points, bands at 455 k-points): 17 s on 16 vCPUs (Intel Xeon).", "BoltzTraP2, band interpolation and Boltzmann transport, 4 runs (6 atoms, 2 bands): from 6 s (73 irreducible k-points) to 8 s (455 irreducible k-points) on 4 vCPUs (AMD EPYC), summing to 30 s.", "Together these used 16 vCPU-minutes."]}}